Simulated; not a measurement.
{"guest": "H", "face": "NiSi(010)", "about": "H on the face and between the atoms under it. That bears on whether it gathers at the face of a growing film of NiSi, or is buried in it. The face was cut from the crystal with a = 5.16, b = 3.36, c = 5.60 Å, with Ni and Si outermost.", "coverage": "6 H atoms in the cell, or 10.4 on each nm². One goes under the face while the others stay on their sites.", "method": "Plane-wave PAW DFT in VASP 6.6.1, with its usual datasets at 450 eV. rev-vdW-DF2 made the structures, from the proposals of the learned potential PET-MAD. RPBE, BEEF-vdW and r²SCAN+rVV10 are single points on those, with all lengths scaled to each one's own lattice. The face is an ideal one, in a small cell with no other defect, and energies are electronic unless they say otherwise. The slab is Ni28Si28, 10.0 Å thick with its lowest 16 atoms held, in a cell of 0.58 nm² by 23.6 Å. Its k-mesh is 3×3 for structures and 5×5 for energies, which are extrapolated from a Gaussian smearing of 0.2 eV, and have a dipole correction. The slab's runs have no spin, and each state was tested for a magnet from one start in rev-vdW-DF2. Against rev-vdW-DF2's, lengths are +1.0% in RPBE, +0.5% in BEEF-vdW, -0.8% in r²SCAN+rVV10. A depth is measured from the surface that a ball of radius 4 Å traces as it rolls over the film's nuclei. An atom is on the face where that is negative, shallow down to 2.15 Å, and deep from there to 4.3 Å.", "search": "PET-MAD relaxed 64 layers on the lone atom's sites, and DFT 3 of them. The layer is the lowest whose atoms all stay apart and on the face. The atom that goes under is PET-MAD's most weakly bound, among those whose removal moves no other by over 0.9 Å, if there are any. PET-MAD relaxed 480 starts of that atom, on the face and under it, and found 79 minima that leave the other atoms on their sites. DFT relaxed the lowest few of each zone, and also started in up to three shallow holes where PET-MAD has no minimum. A zone's state is the lowest that ended there. Any structure in which whole planes of the film had slid was set aside, even if lower, since these values are for the unfaulted film. PET-MAD then tried 34 bands between near minima, and 48 pushes of the atom. A top is the highest saddle that DFT converged on the lowest route that was found between two states, and was followed down on both sides. A route may begin at any site on the face whose depth is less than −0.8 Å, since moves along the face are taken to be easier. A lower state or route may exist, and a hop this near the face needn't have the bulk's barrier.", "known_errors": ["Our check against measurements, mostly quoted ones, had only lone atoms in pure metals, with no halogen and only two on a lattice site. It added the interstitials' zero-point energies. For the deepest H's energy against the enthalpy of solution in the bulk, in 14 cases (H), rev-vdW-DF2 was off by a mean 0.11 eV (24% of their mean size), and by 21% in the changes between them, which met our mark. The first figure is 42% in RPBE, 52% in BEEF-vdW and 23% in r²SCAN+rVV10. For the face's state against the deepest, beside the enthalpy of segregation, in 15 cases (C, S, Si and H), rev-vdW-DF2 was off by a mean 0.29 eV (23% of their mean size), and by 56% in the changes between them, which missed our mark. The first figure is 25% in RPBE, 25% in BEEF-vdW and 30% in r²SCAN+rVV10. Those on a lattice site were off by 0.70 eV (50%) and 0.75 eV (79%), against measurements that we had marked beforehand as weak.", "For the barriers against measured ones, most of which are of diffusion in the bulk and were set beside the inner hop's, in 15 cases (C, H, N and O), rev-vdW-DF2 was off by a mean 0.24 eV (18% of their mean size), and by 34% in the changes between them, which missed our mark. The first figure is 17% in RPBE, 19% in BEEF-vdW and 19% in r²SCAN+rVV10.", "In random samples, the differences between a case's states and tops moved by a mean 0.01 eV (1% of their mean size) and at most 0.10 eV, in 174 cases, with two more k-points each way in rev-vdW-DF2. Lone atoms' formation energies then moved by a mean 0.01 eV (1% of their mean size) and at most 0.14 eV, in 171 cases. The Bader charges' grid wasn't tested.", "Our DFT code, a second code with its own datasets, differed on the energies between states and tops by a mean 0.02 eV (1% of their mean size) and at most 0.14 eV, in 122 cases, and in r²SCAN+rVV10 by a mean 0.02 eV (1% of their mean size) and at most 0.15 eV, in 122 cases. It didn't repeat the formation energies.", "On lattice sites, a larger slab moved those differences in rev-vdW-DF2 by a mean 0.11 eV (13% of their mean size) and at most 0.53 eV, in 18 cases, and the formation energies by a mean 0.09 eV (5% of their mean size) and at most 0.59 eV, in 20 cases.", "Between the atoms, a larger slab moved those differences in rev-vdW-DF2 by a mean 0.08 eV (4% of their mean size) and at most 0.37 eV, in 9 cases, and the formation energies by a mean 0.05 eV (4% of their mean size) and at most 0.20 eV, in 9 cases.", "With three times the starts, on the same potential, 1 of 119 states and 1 of 15 tops were new or over 0.05 eV lower."], "states": {"on the face": {"mean_formation_energy_eV": {"from": "½ H2, in the gas", "rev-vdW-DF2": -0.35, "RPBE": -0.24, "BEEF-vdW": -0.25, "r²SCAN+rVV10": -0.45, "range": "0.21 eV, 65% of their mean size", "signs": "agree"}, "in_rev-vdW-DF2": {"depth_Å": -1.25, "height_over_the_clean_face's_outermost_atoms_Å": 0.84, "nearest_neighbours_Å": {"Ni": [1.62, 1.69]}, "nearest_other_guest_Å": 2.62, "bader_charge_e": -0.18, "largest_move_of_a_film_atom_Å": 0.14, "strain_energy_of_the_film_without_its_guests_on_the_structures_mesh_eV": 0.35, "wavenumbers_cm-1": "438 975 1299", "it_and_its_neighbours_Å": "H 0.00 0.00 0.84; Ni -1.20 -0.41 -0.17; Ni 0.90 1.06 -0.13; H 2.50 -1.49 1.44; H 3.75 0.94 1.44; H 0.18 -2.90 1.41; H 1.35 2.24 0.89; H -1.61 2.34 1.41"}}, "shallow": {"energy_over_that_on_the_face_eV": {"rev-vdW-DF2": 0.91, "RPBE": 0.85, "BEEF-vdW": 0.9, "r²SCAN+rVV10": 0.96, "range": "0.11 eV, 12% of their mean size", "signs": "agree"}, "in_rev-vdW-DF2": {"depth_Å": 1.4, "height_over_the_clean_face's_outermost_atoms_Å": -1.72, "nearest_neighbours_Å": {"Ni": [1.63, 1.68, 1.69], "Si": [2.04]}, "nearest_other_guest_Å": 3.82, "bader_charge_e": -0.16, "largest_move_of_a_film_atom_Å": 0.17, "strain_energy_of_the_film_without_its_guests_on_the_structures_mesh_eV": 0.41, "wavenumbers_cm-1": "646 1017 1186", "it_and_its_neighbours_Å": "H 0.00 0.00 -1.72; Ni -1.39 0.84 -1.61; Ni 0.10 -0.70 -0.20; Ni 0.15 -0.66 -3.27; Si 1.83 -0.89 -1.59; H -3.72 -1.69 1.45; H -2.47 0.68 1.46; H 1.60 -3.06 1.44; H 2.62 2.08 0.85; H -0.25 2.08 1.47"}}, "deep": {"energy_over_that_on_the_face_eV": {"rev-vdW-DF2": 1.02, "RPBE": 0.94, "BEEF-vdW": 0.99, "r²SCAN+rVV10": 1.08, "range": "0.14 eV, 14% of their mean size", "signs": "agree"}, "in_rev-vdW-DF2": {"depth_Å": 2.8, "height_over_the_clean_face's_outermost_atoms_Å": -3.27, "nearest_neighbours_Å": {"Ni": [1.65, 1.77, 1.8], "Si": [1.91, 2.01]}, "nearest_other_guest_Å": 4.89, "bader_charge_e": -0.25, "largest_move_of_a_film_atom_Å": 0.14, "strain_energy_of_the_film_without_its_guests_on_the_structures_mesh_eV": 0.44, "wavenumbers_cm-1": "614 675 1066", "it_and_its_neighbours_Å": "H 0.00 0.00 -3.27; Ni -1.15 1.19 -3.27; Ni 0.49 -0.22 -1.58; Ni 0.47 -0.21 -4.99; Si 1.20 1.48 -3.28; Si 0.77 -1.86 -3.30; H -3.75 2.49 1.45; H -1.86 -2.71 1.46; H 1.55 1.05 1.45; H 3.22 -1.33 0.88; H 0.35 -1.33 1.42"}}}, "barriers": {"rates": "By transition-state theory for one atom, at kT/h over the highest in free energy of the top and the two states, with no tunnelling or count of equivalent paths. Only that atom vibrates, harmonically and as in rev-vdW-DF2, with modes under 50 cm⁻¹ raised to that. At a top it has the two modes across its own motion.", "°C": [200, 300, 400], "from the face to the shallow state": {"route": "PET-MAD's route has 2 saddles, of which DFT tried the highest 1. DFT tried the tops of 3 routes.", "inward": {"barrier_eV": {"rev-vdW-DF2": 1.1, "RPBE": 1.05, "BEEF-vdW": 1.08, "r²SCAN+rVV10": 1.18, "range": "0.13 eV, 12% of their mean size"}, "rev-vdW-DF2_zero_point_change_to_the_top_eV": 0.03, "rev-vdW-DF2_prefactor_at_300_°C_per_s": "7.3e+12", "log10_rate_constant_per_s": {"rev-vdW-DF2": [0.8, 2.9, 4.4], "RPBE": [1.4, 3.4, 4.8], "BEEF-vdW": [1.1, 3.1, 4.6], "r²SCAN+rVV10": [0.0, 2.3, 3.9], "range": [1.4, 1.1, 0.9]}}, "outward": {"barrier_eV": {"rev-vdW-DF2": 0.19, "RPBE": 0.2, "BEEF-vdW": 0.18, "r²SCAN+rVV10": 0.21, "range": "0.03 eV, 15% of their mean size"}, "rev-vdW-DF2_zero_point_change_to_the_top_eV": 0.02, "rev-vdW-DF2_prefactor_at_300_°C_per_s": "8.8e+12", "log10_rate_constant_per_s": {"rev-vdW-DF2": [10.6, 11.1, 11.4], "RPBE": [10.6, 11.0, 11.3], "BEEF-vdW": [10.8, 11.2, 11.5], "r²SCAN+rVV10": [10.4, 10.9, 11.2], "range": [0.4, 0.3, 0.3]}}, "top_in_rev-vdW-DF2": {"depth_Å": 0.63, "height_over_the_clean_face's_outermost_atoms_Å": -0.94, "nearest_neighbours_Å": {"Ni": [1.55, 1.55], "Si": [1.68]}, "nearest_other_guest_Å": 2.81, "bader_charge_e": -0.42, "largest_move_of_a_film_atom_Å": 0.21, "strain_energy_of_the_film_without_its_guests_on_the_structures_mesh_eV": 0.43, "wavenumbers_cm-1": "1367 1779", "it_and_its_neighbours_Å": "H 0.00 0.00 -0.94; Ni 0.24 -1.28 -0.11; Ni -1.31 0.33 -1.69; Si 0.38 1.21 0.15; H -3.61 -2.17 1.45; H -2.30 0.20 1.38; H 1.09 3.88 1.47; H 2.87 1.53 0.89; H -0.26 1.37 1.50"}, "minima_on_its_two_sides_in_rev-vdW-DF2": {"outer": {"is": "on the face", "depth_Å": -0.5, "eV_against_the_top_on_the_structures_mesh": -0.65}, "inner": {"is": "shallow", "depth_Å": 1.4, "eV_against_the_top_on_the_structures_mesh": -0.2}}}, "from the shallow state to the deep state": {"route": "PET-MAD's route has 7 saddles, of which DFT tried the highest 3. DFT tried the tops of 3 routes.", "inward": {"no_single_barrier_or_rate": "On PET-MAD the route passes a minimum 1.2 eV under this state, at a depth of -1.3 Å, from which it has to climb 1.4 eV. If it is that deep, it would hold the atom, and the top's height wouldn't give the time that this way takes.", "top_over_this_state_eV": {"rev-vdW-DF2": 0.28, "RPBE": 0.29, "BEEF-vdW": 0.29, "r²SCAN+rVV10": 0.31, "range": "0.03 eV, 10% of their mean size"}}, "outward": {"no_single_barrier_or_rate": "On PET-MAD the route passes a minimum 1.2 eV under this state, at a depth of -1.3 Å, from which it has to climb 1.3 eV. If it is that deep, it would hold the atom, and the top's height wouldn't give the time that this way takes.", "top_over_this_state_eV": {"rev-vdW-DF2": 0.17, "RPBE": 0.2, "BEEF-vdW": 0.2, "r²SCAN+rVV10": 0.2, "range": "0.03 eV, 16% of their mean size"}}, "top_in_rev-vdW-DF2": {"depth_Å": 2.07, "height_over_the_clean_face's_outermost_atoms_Å": -2.46, "nearest_neighbours_Å": {"Ni": [1.55, 1.56], "Si": [1.92, 1.98]}, "nearest_other_guest_Å": 4.46, "bader_charge_e": -0.29, "largest_move_of_a_film_atom_Å": 0.3, "strain_energy_of_the_film_without_its_guests_on_the_structures_mesh_eV": 0.6, "wavenumbers_cm-1": "376 1962", "it_and_its_neighbours_Å": "H 0.00 0.00 -2.46; Ni -0.93 0.83 -3.38; Ni 0.86 -0.74 -1.39; Si 1.43 0.96 -3.30; Si -1.48 -0.95 -1.56; H -3.42 2.06 1.45; H -1.61 -3.19 1.49; H 1.87 0.66 1.53; H 3.48 -1.79 0.89; H 0.61 -1.90 1.57"}, "minima_on_its_two_sides_in_rev-vdW-DF2": {"outer": {"is": "shallow", "depth_Å": 1.37, "eV_against_the_top_on_the_structures_mesh": -0.27}, "inner": {"is": "deep", "depth_Å": 2.79, "eV_against_the_top_on_the_structures_mesh": -0.17}}}}, "run_times": ["rev-vdW-DF2 single points on a crystal at several volumes in VASP (8 atoms): 1,259 s on 16 vCPUs (AMD EPYC).", "RPBE single points on a crystal at several volumes in VASP (8 atoms): 200 s on 16 vCPUs (AMD EPYC).", "BEEF-vdW single points on a crystal at several volumes in VASP (8 atoms): 592 s on 16 vCPUs (AMD EPYC).", "r²SCAN+rVV10 single points on a crystal at several volumes in VASP (8 atoms): 719 s on 16 vCPUs (AMD EPYC).", "a search with the learned potential PET-MAD, 9 runs (56 to 62 atoms): 14 to 2,332 s each on 16 vCPUs (AMD EPYC, Intel Xeon).", "rev-vdW-DF2 relaxation of a slab in VASP, with the learned potential PET-MAD choosing the steps, 19 runs (56 to 62 atoms): 331 to 648 s each on 16 vCPUs (AMD EPYC, Intel Xeon).", "rev-vdW-DF2 single point on a slab in VASP, with Bader's charges by critic2, 9 runs (56 to 62 atoms): 335 to 726 s each on 16 vCPUs (AMD EPYC, Intel Xeon).", "RPBE, BEEF-vdW and r²SCAN+rVV10 single points on a slab in VASP, 6 runs (56 to 62 atoms): 1,999 to 2,958 s each on 16 vCPUs (AMD EPYC, Intel Xeon).", "rev-vdW-DF2 test for spin in VASP (56 atoms): 1,442 s on 16 vCPUs (AMD EPYC).", "rev-vdW-DF2 test for spin, force constants of a guest, and single point without it in VASP, 5 runs (62 atoms): 1,140 to 1,964 s each on 16 vCPUs (AMD EPYC, Intel Xeon).", "rev-vdW-DF2 search for a saddle in VASP, with the learned potential PET-MAD choosing the steps, 8 runs (62 atoms): 649 to 1,383 s each on 16 vCPUs (AMD EPYC, Intel Xeon).", "rev-vdW-DF2 relaxations from a saddle's two sides in VASP, with the learned potential PET-MAD choosing the steps, 2 runs (62 atoms): 1,368 to 1,552 s each on 16 vCPUs (AMD EPYC, Intel Xeon).", "rev-vdW-DF2 relaxation of a molecule, and its single points in four functionals, in VASP (2 atoms): 132 s on 16 vCPUs (AMD EPYC)."]}